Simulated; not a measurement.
{"formula": "Bi2O2S", "space_group": "P-3m1", "property": "orbital make-up of the electronic states", "method": {"name": "r²SCAN, with Löwdin's projections of the states", "program": "our DFT code", "known_error": "In our tests on 61 crystals, our DFT code and VASP agreed within 0.05 eV on a centre and 1 point on a share nine times in ten, but another choice of orbitals often changes a share by 10 to 60% of itself, and typically moves a centre by 0.1 eV, or by 0.3 for an early metal's d and 0.7 for a metal's p."}, "notes": ["Our DFT code projects the states on free atoms' orbitals, made orthogonal by Löwdin's method, and our own script averages over energy, so counts and shares are approximate.", "A shell's centre is the mean energy of the middle 80% of its filled states, over all its element's atoms, and its marks are the means around their 10% and 90% points. Its count includes its share of the bonds, so a formally empty shell has one too.", "What a shell has below the lowest energy that is counted, as in the 2s bands of N, O and F, is left out, so its count can be short.", "Energies are from the valence-band top, and states are counted down to −12 eV, or −17 for Bi 6s. A shell may have gaps between its marks, so its centre is a mean and needn't be a level. Weight in a distant band can pull a mark far out, and the centre too.", "The shares of the highest filled and the lowest empty state are means over any states that are degenerate with them. Those within 0.3 eV can differ, since a flatter band nearby can outweigh that state.", "The rest of the states lies in shells that aren't named, such as most elements' outer s, or in no orbital, as between the atoms.", "These states are calculated without spin–orbit coupling, which would split Bi 6p.", "The remaining notes are on the crystal's structure and ground state.", "Without spin–orbit coupling, the gap in r²SCAN of a compound of Pb, Bi or Po can be far wider than the real one, as it is in PbTe and Bi₂Te₃.", "With spin–orbit coupling a gap in r²SCAN is usually too narrow, so it needn't be nearer the real one than the gap without."], "caution": "The crystal's structure or ground state is in some doubt; see the notes after the results.", "structure": {"cell": {"a": 3.964, "c": 6.794}, "sites": [["Bi", "2d", "1/3", "2/3", 0.2788], ["O", "2d", "1/3", "2/3", 0.6205], ["S", "1a", 0, 0, 0]], "relaxed_in": "r²SCAN", "starting_structure": "a calculated one from the Open Quantum Materials Database"}, "values": {"filled_shells": {"Bi 6s": {"electrons_per_atom": 1.9, "centre_eV": -8.94, "lower_mark_eV": -11.1, "upper_mark_eV": -1.1}, "Bi 6p": {"electrons_per_atom": 1.5, "centre_eV": -3.82, "lower_mark_eV": -5.3, "upper_mark_eV": -1.8}, "O 2p": {"electrons_per_atom": 5.0, "centre_eV": -3.06, "lower_mark_eV": -5.9, "upper_mark_eV": -0.9}, "S 3p": {"electrons_per_atom": 4.8, "centre_eV": -1.72, "lower_mark_eV": -4.8, "upper_mark_eV": -0.5}}, "shares_within_0.3_eV_of_the_valence_band_top_percent": {"S 3p": 41, "O 2p": 36, "Bi 6s": 19, "Bi 6p": 2, "the rest": 2}, "shares_within_0.3_eV_of_the_conduction_band_bottom_percent": {"Bi 6p": 73, "O 2p": 4, "S 3p": 3, "Bi 6s": 2, "the rest": 18}, "shares_of_the_highest_filled_state_percent": {"O 2p": 39, "S 3p": 37, "Bi 6s": 22, "Bi 6p": 1, "the rest": 2}, "shares_of_the_lowest_empty_state_percent": {"Bi 6p": 78, "O 2p": 2, "Bi 6s": 2, "S 3p": 1, "the rest": 17}}, "ground_state": {"method": "r²SCAN", "program": "our DFT code", "energy_above_hull_meV_per_atom": 40, "magnetic_order": "none"}, "notes_on_the_results": {"notes": ["The remaining notes are on the crystal's structure and ground state.", "The crystal lies 40 meV per atom above another structure of this formula, one from the Materials Project in space group Pnnm."]}, "run_times": {"this_property": ["Our DFT code, r²SCAN single point with density of states (5 atoms, 196 k-points, 2,048-point k-mesh for the density of states): 14 s on 4 vCPUs (AMD EPYC)."]}}